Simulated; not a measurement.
{"formula": "NaAcPdO3", "space_group": "Immm", "property": "band gap", "method": {"name": "HSE06, without phonons or spin–orbit coupling, but for the values that name the coupling", "program": "dft", "known_error": "We have no test on such crystals, and in our tests on nine compounds of Pd, Pt or Ir without moments, none an oxide, fluoride or chloride, HSE06 missed the measured gap by 0.3 eV on average, either way."}, "notes": ["HSE06's band edges were sought on its k-mesh, at points where the ground state's bands lie at or near their edges, and where its own levels pointed to a narrower gap. So a place that symmetry doesn't fix is usually taken from those bands, and is only rough.", "The change that spin–orbit coupling makes to the gap is from HSE06 made self-consistent with it.", "Coordinates of k are in the reciprocal axes of the conventional cell."], "caution": "The crystal's structure or ground state is in some doubt; see the notes after the results.", "values": {"band_gap_eV": 1.75, "gap_type": "indirect", "valence_top_at": "near k = (0.35, 0, 0.38)", "conduction_bottom_at": "Γ", "least_direct_gap_eV": 2.25, "least_direct_gap_at": "Γ", "band_gap_with_spin_orbit_eV": 1.75, "least_direct_gap_with_spin_orbit_eV": 2.27}, "structure": {"cell": {"a": 4.068, "b": 6.54, "c": 12.645}, "sites": [["Na", "4i", 0, 0, 0.3819], ["Pd", "4g", 0, 0.2561, 0], ["Ac", "4j", 0.5, 0, 0.1702], ["O", "4h", 0, 0.273, 0.5], ["O", "8l", 0, 0.2547, 0.1621]], "relaxed_in": "r²SCAN", "starting_structure": "a calculated one from the Alexandria database"}, "ground_state": {"method": "r²SCAN", "program": "dft", "energy_above_hull_meV_per_atom": 34, "band_gap_eV": 0.47, "band_gap_with_spin_orbit_eV": 0.47, "magnetic_order": "none"}, "notes_on_the_results": {"notes": ["The remaining notes are on the crystal's structure and ground state.", "The crystal's relaxation moved far from the starting structure.", "The crystal's relaxation began in space group C2/m with 12 atoms in the primitive cell, and ended within 0.03 Å of the higher symmetry of space group Immm."]}, "run_times": {"this_property": ["HSE06 single point with band energies (12 atoms, 135 k-points, bands at 6 k-points): 21 s on 32 vCPUs (AMD EPYC).", "HSE06 single point with band energies (12 atoms, 32 k-points, bands at 2 k-points): 28 s on 16 vCPUs (Intel Xeon).", "HSE06+SOC single point with band energies (12 atoms, 32 k-points, bands at 2 k-points): 8.2 min on 32 vCPUs (Intel Xeon).", "Together these used 4.7 vCPU-hours."]}}